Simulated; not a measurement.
{"formula": "Ni3IrGa4", "space_group": "I4/mmm", "property": "Mössbauer parameters", "of": {"nucleus": "193Ir"}, "method": {"name": "r²SCAN", "program": "dft", "known_error": "These runs use the DFT code's usual PAW data, as the ground state did."}, "notes": ["The hyperfine field rests on the calculated magnetic order, leaves out its orbital and dipolar parts, which can be as large, and isn't given as a value. It has hardly been tested at this nucleus, and may be several times off.", "Spin–orbit coupling is left out, which can move the gradients at and beside Ir. In our tests it moved some heavy elements' by next to nothing, and Bi's in Bi₂Se₃ by over half.", "The gradients are those of the magnetic state, whose order, uneven filling of the orbitals or slight distortion can give a site a gradient or an asymmetry that the structure's symmetry forbids."], "caution": "The crystal's structure or ground state is in some doubt; see the notes after the results.", "structure": {"cell": {"a": 3.993, "c": 12.576}, "sites": [["Ni", "2a", 0, 0, 0], ["Ni", "4e", 0, 0, 0.2555], ["Ir", "2b", 0, 0, 0.5], ["Ga", "8g", 0, 0.5, 0.1304]], "relaxed_in": "r²SCAN", "starting_structure": "a calculated one from the Alexandria database"}, "values": {"sites": {"Ir": {"isomer_shift_mm_per_s": -0.59, "quadrupole_splitting_mm_per_s": 0.62, "Vzz_1e21_V_per_m2": 4.04, "asymmetry": 0, "Vzz_axis": "along c", "contact_hyperfine_field_T": null}}}, "ground_state": {"method": "r²SCAN", "program": "dft", "energy_above_hull_meV_per_atom": 68, "magnetic_order": "ferromagnetic", "kind_of_order_is_decided_in_this_method": false}, "notes_on_the_results": {"notes": ["The parameters are for atoms at rest. Velocities are for the γ ray of 73 keV. The splitting has the sign of eQVzz, for the ground level's tabulated quadrupole moment Q of +751 mb (Stone, IAEA, INDC(NDS)-0833, 2021).", "At Ir the calculation gives a contact hyperfine field of +5.0 T, counted as positive along the crystal's net spin moment.", "By Löwdin's projections in the DFT code, Ir's d orbitals hold 8.17 electrons, and dxy + dx²−y² − (dxz + dyz)/2 − dz² is +0.04, with z along the axis of Vzz. These counts move charge from anions to cations, so they compare only between sites with like neighbours, and to about 0.03 electron. A positive imbalance makes Vzz more positive, but uneven p orbitals, which aren't counted, often outweigh it.", "The isomer shift is against Ir metal, from the density at the nucleus by a straight line that is fitted to the measured shifts of 7 sites. So few sites make the known error itself unsure, and five of them are complex ions, which we calculated in salts of our own choice.", "The remaining notes are on the crystal's structure and ground state.", "The magnetic order is undecided, since the lowest states are too close to rank with confidence. DFT often gives a metal weak moments that the real one lacks, so this one's may not be real."]}, "run_times": {"this_property": ["r²SCAN single point with electric field gradients (8 atoms, 3,969 k-points, spin-polarised): 37 s on 16 vCPUs (Intel Xeon).", "r²SCAN single point with electric field gradients on a coarser k-mesh as a check (8 atoms, 1,944 k-points, spin-polarised): 93 s on 4 vCPUs (Intel Xeon).", "r²SCAN single point (8 atoms, 972 k-points, spin-polarised): 1.7 min on 4 vCPUs (AMD EPYC).", "Together these used 23 vCPU-minutes."]}}